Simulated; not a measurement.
{"formula": "ScZr3Pt2", "space_group": "Pmc2_1", "property": "relaxed structure and formation energy", "method": {"name": "r²SCAN", "program": "dft", "known_error": "On alloys and other crystals with few anions or none in our tests, it missed measured formation enthalpies by 0.05 eV per atom and volumes by 1.5% on average. Its competing phases and elements may have used any of our builds. Put on one zero, their energies agreed within 0.13 meV per atom in nine of ten, but about one magnetic run in fifty ended in another state."}, "notes": ["A learned potential took the relaxation's first steps, and DFT finished it. No distortion of lower symmetry was looked for, except any that an order of spins or orbitals brings, so the crystal may be unstable against one.", "The values with spin–orbit coupling rest on a further run, with no atom moved. All the others leave it out.", "The hull is built from a list of measured and predicted phases of these elements, in the same method. Most of those were relaxed by a learned potential and then loosely by DFT, which in a few left the potential's cell as it was.", "In our tests the cohesive energies of 22 transition metals missed by 0.4 eV per atom on average, and a compound carries its elements' errors in proportion.", "The states at the Fermi level are averaged over about 0.1 eV.", "A label such as Zr1 counts that element's sites, in the structure's order.", "The formation energy is relative to hcp Sc (ferromagnetic in r²SCAN, unlike the real metal; the moments lower that metal by about 40 meV per Sc atom), ω-Zr (lower in r²SCAN than its usual form) and fcc Pt.", "Our list of phases has no other structure of this formula, so none was compared."], "values": {"formation_energy_eV_per_atom": -0.905, "energy_above_hull_meV_per_atom": 0, "cohesive_energy_eV_per_atom": 6.32, "band_gap_eV": 0.0, "states_at_fermi_level_per_eV_per_atom": 0.48, "unenhanced_sommerfeld_coefficient_mJ_per_K2_per_mol_of_atoms": 1.13, "density_g_per_cm3": 9.44, "volume_Å3_per_atom": 20.77, "magnetic_order": "none", "formation_energy_with_spin_orbit_eV_per_atom": -0.911, "band_gap_with_spin_orbit_eV": 0.0, "states_at_fermi_level_with_spin_orbit_per_eV_per_atom": 0.5, "dimensions_of_bonding": 3, "is_polar": true, "nearest_neighbours_Å": {"Zr–Pt": 2.68, "Sc–Pt": 2.73}, "neighbours": {"Sc": "6 Pt at 2.73 to 3.74 Å, 8 Zr at 3.18 to 3.72 Å and 2 Sc at 3.50 Å", "Zr1": "4 Pt (1 at 2.68, 1 at 2.75 and 2 at 2.76 Å), 2 Sc at 3.19 and 3.43 Å and 6 Zr (2 at 3.21, 2 at 3.29 and 2 at 3.41 Å)", "Zr2": "4 Pt (1 at 2.68, 1 at 2.72 and 2 at 2.77 Å), 4 Zr (1 at 3.16, 2 at 3.41 and 1 at 3.51 Å) and 4 Sc (2 at 3.18 and 2 at 3.27 Å)", "Zr3": "5 Pt (1 at 2.72, 2 at 2.96 and 2 at 3.40 Å), 8 Zr at 3.16 to 3.53 Å and 2 Sc at 3.72 Å", "Pt1": "8 Zr (6 at 2.68 to 2.96 and 2 at 3.40 Å) and 1 Sc at 2.73 Å", "Pt2": "5 Zr (1 at 2.68, 2 at 2.72 and 2 at 2.76 Å) and 4 Sc (2 at 2.99 and 2 at 3.35 Å)"}, "lowest_mixture_of_other_formulas": [{"formula": "Zr2Pt", "space_group": "I4/mcm", "share_of_atoms": 0.5, "formation_energy_eV_per_atom": -0.825, "structure_is_by_analogy": true}, {"formula": "ScZrPt", "space_group": "Pnma", "share_of_atoms": 0.5, "formation_energy_eV_per_atom": -0.979, "structure_is_from": "our own calculations"}], "energy_above_that_mixture_meV_per_atom": -3}, "structure": {"cell": {"a": 4.6, "b": 8.173, "c": 6.631}, "sites": [["Sc", "2a", 0, 0.0684, 0], ["Zr", "2a", 0, 0.334, 0.3536], ["Zr", "2b", 0.5, 0.1625, 0.67], ["Zr", "2b", 0.5, 0.4263, 0.0179], ["Pt", "2a", 0, 0.3382, 0.7579], ["Pt", "2b", 0.5, 0.1614, 0.2653]], "relaxed_in": "r²SCAN", "before_relaxation": {"source": "a calculated one from the Alexandria database", "space_group": "Pmc2_1", "cell": {"a": 4.615, "b": 8.214, "c": 6.637}, "sites": [["Sc", "2a", 0, 0.0675, 0], ["Zr", "2a", 0, 0.3328, 0.3528], ["Zr", "2b", 0.5, 0.1642, 0.671], ["Zr", "2b", 0.5, 0.4284, 0.0187], ["Pt", "2a", 0, 0.3392, 0.7595], ["Pt", "2b", 0.5, 0.1598, 0.2641]]}}, "notes_on_the_results": {"notes": ["The relaxed crystal is itself among the listed phases, one from Alexandria.", "No lower state came from starting with parallel or opposed spins."]}, "run_times": {"relaxation_and_ground_state": ["The learned potential PET-MAD, first guess at the structure, which DFT may not use (12 atoms): 10 s on 4 vCPUs (Intel Xeon).", "r²SCAN single point, 6 runs (12 atoms): from 19 s (144 k-points, light settings) to 41 s (144 k-points, spin-polarised, light settings) on 4 vCPUs (AMD EPYC), summing to 3.0 min.", "r²SCAN single point, 6 runs: from 15 s (12 atoms, 360 k-points) to 38 s (24 atoms, 72 k-points, spin-polarised, light settings) on 16 vCPUs (AMD EPYC), summing to 2.8 min.", "r²SCAN relaxation (12 atoms, 144 k-points, 6 steps): 20 s on 16 vCPUs (AMD EPYC).", "r²SCAN single point with band energies (12 atoms, 200 k-points, bands at 176 k-points): 25 s on 16 vCPUs (AMD EPYC).", "r²SCAN single point with density of states (12 atoms, 108 k-points, 864-point k-mesh for the density of states): 18 s on 16 vCPUs (AMD EPYC).", "r²SCAN+SOC single point with density of states (12 atoms, 108 k-points, 864-point k-mesh for the density of states): 64 s on 16 vCPUs (AMD EPYC).", "Together these used 91 vCPU-minutes."]}}